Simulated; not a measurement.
{"formula": "Li4Ba3As4", "space_group": "Immm", "property": "elastic stiffness", "method": {"name": "r²SCAN, from the stresses under strains of about 1% with the atoms relaxed, at 0 K", "program": "dft", "known_error": "In our tests of r²SCAN on semiconductors and insulators without moments, the bulk modulus was typically 6% from the measured one (167 crystals), and the shear modulus 4%, mostly too high (57)."}, "notes": ["The constants are the independent ones, in Voigt's notation, with x along a and y in the plane of a and b.", "The first three moduli are a polycrystal's, as Hill's means of Reuss's and Voigt's bounds, and they give the sound speeds and the Debye temperature. The hydrostatic bulk modulus is a single crystal's, in the limit of zero pressure. The minimum conductivity is Cahill's estimate of what vibrations alone would carry in the same solid fully disordered, at high temperature, and isn't the crystal's.", "An elastically stable crystal can still have unstable vibrations."], "caution": "The crystal's structure or ground state is in some doubt; see the notes after the results.", "structure": {"cell": {"a": 4.717, "b": 7.209, "c": 15.751}, "sites": [["Li", "8l", 0, 0.3051, 0.3216], ["Ba", "2a", 0, 0, 0], ["Ba", "4j", 0.5, 0, 0.3689], ["As", "4h", 0, 0.1724, 0.5], ["As", "4i", 0, 0, 0.2127]], "relaxed_in": "r²SCAN", "starting_structure": "a measured one from the Crystallography Open Database"}, "values": {"bulk_modulus_GPa": 39.3, "shear_modulus_GPa": 27.1, "young_modulus_GPa": 66.0, "poisson_ratio": 0.22, "elastically_stable": true, "elastic_constants_GPa": {"C11": 84.8, "C12": 26.9, "C13": 29.4, "C22": 69.1, "C23": 9.6, "C33": 75.3, "C44": 17.3, "C55": 33.2, "C66": 35.9}, "density_g_per_cm3": 4.58, "hydrostatic_bulk_modulus_GPa": 38.5, "bulk_modulus_bounds_GPa": [38.5, 40.1], "shear_modulus_bounds_GPa": [25.9, 28.2], "universal_anisotropy_index": 0.47, "bulk_over_shear_modulus": 1.45, "young_moduli_along_x_y_z_GPa": [65.4, 60.6, 65.1], "linear_compressibilities_along_x_y_z_per_TPa": [4.77, 11.2, 9.99], "longitudinal_sound_speed_km_per_s": 4.05, "transverse_sound_speed_km_per_s": 2.43, "mean_sound_speed_km_per_s": 2.69, "debye_temperature_K": 276, "minimum_lattice_thermal_conductivity_W_per_m_K": 0.59}, "ground_state": {"method": "r²SCAN", "program": "dft", "energy_above_hull_meV_per_atom": 0, "magnetic_order": "none"}, "notes_on_the_results": {"notes": ["The remaining notes are on the crystal's structure and ground state.", "In r²SCAN, a gap as narrow as this crystal's is often half the real one, or less."]}, "run_times": {"this_property": ["r²SCAN relaxation in a fixed cell for the elastic constants, 6 runs (11 atoms, 14×14×14 k-mesh): from 3.9 min (4 steps) to 6.8 min (5 steps) on 16 vCPUs (AMD EPYC), summing to 30 min."]}}